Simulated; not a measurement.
{"formula": "SiC", "space_group": "P3m1", "property": "point defect", "of": {"defect": "P on Si's site", "site": ["Si", "1c", "2/3", "1/3", 0.7]}, "method": {"name": "HSE06 supercell at one k-point, with the atoms held where r²SCAN left them after a search in PBEsol, and corrected for its size", "program": "VASP 6.6.1, with our DFT code for the band gap and the permittivities, and pydefect 0.10.1 for the correction", "known_error": "Twenty donors' levels were 0.13 eV from measured ones on average, but the eight deeper than 0.1 eV were 0.3 off and the worst 1.2."}, "notes": ["Only the nearest neighbours are listed, so longer bonds may be left out.", "The remaining notes are on the crystal's structure and ground state.", "The gap in r²SCAN is typically 20 to 30% too narrow, by our tests."], "caution": "Some of these results are doubtful; see the notes after them.", "values": {"host_band_gap_eV": 2.9, "stable_charges": [1, 0], "transition_levels": [{"charges": "+1/0", "above_valence_band_eV": 2.84, "below_conduction_band_eV": 0.07, "kind": "shallow donor"}]}, "measured": ["Measured on SiC (6H, P63mc): defect level below the conduction band 80 meV (for P, donor, hexagonal Si site).", "Measured on SiC (4H, P63mc): defect level below the conduction band 53 meV (for P, donor, dopant activation energy, ion-implanted).", "Measured on SiC (4H, P63mc): defect level below the conduction band 93 meV (for P, 300 K, donor, cubic site).", "Measured on SiC (4H, P63mc): defect level below the conduction band 120 meV (for P, donor, cubic site).", "Measured on SiC (4H, P63mc): defect level below the conduction band 0.093 eV (for P, donor, deeper of two levels)."], "structure": {"cell": {"a": 3.078, "c": 25.182}, "sites": [["Si", "1a", 0, 0, 0], ["Si", "1a", 0, 0, 0.2001], ["Si", "1a", 0, 0, 0.4001], ["Si", "1a", 0, 0, 0.6002], ["Si", "1b", "1/3", "2/3", 0.1001], ["Si", "1b", "1/3", "2/3", 0.5002], ["Si", "1b", "1/3", "2/3", 0.8001], ["Si", "1c", "2/3", "1/3", 0.3001], ["Si", "1c", "2/3", "1/3", 0.7], ["Si", "1c", "2/3", "1/3", 0.9001], ["C", "1a", 0, 0, 0.075], ["C", "1a", 0, 0, 0.275], ["C", "1a", 0, 0, 0.4751], ["C", "1a", 0, 0, 0.6752], ["C", "1b", "1/3", "2/3", 0.1753], ["C", "1b", "1/3", "2/3", 0.5754], ["C", "1b", "1/3", "2/3", 0.8753], ["C", "1c", "2/3", "1/3", 0.3753], ["C", "1c", "2/3", "1/3", 0.775], ["C", "1c", "2/3", "1/3", 0.9751]], "relaxed_in": "r²SCAN", "starting_structure": "a measured one from the Crystallography Open Database"}, "ground_state": {"method": "r²SCAN", "program": "our DFT code", "energy_above_hull_meV_per_atom": 0, "magnetic_order": "none"}, "notes_on_the_results": {"notes": ["Charges from +1 to −1 were calculated, in a supercell of 180 atoms whose images lie 9.2 Å apart. There, at one mean-value k-point, away from Γ, VASP relaxed twelve defect structures with PBEsol, and then, with r²SCAN, the best at each charge that the defect held. A relaxation stops, often at its first step in the second functional, once it is predicted to gain under 4 meV more in the first or 8 meV in the second, and that gain is counted. One that runs out of steps may have up to 50 meV left. The size correction (after Kumagai and Oba) uses a static permittivity of 9.8 to 10.3 by axis. Of three sites it is on the one that is lowest at a charge of +1, by 0.01 and 0.09 eV in PBEsol. Its other charges were started only there, and on another site its levels may differ. Of the ten sites that Si has, only three were calculated.", "VASP then ran HSE06 on three of the defect's structures and on the perfect cell, with the atoms held. Those are the states that were stable in r²SCAN or might become so, and the hybrid hasn't tested any other charge. The valence-band top is the perfect cell's highest level, moved by r²SCAN's step from its k-point to the true top, and the gap of 2.9 eV is HSE06's by our DFT code.", "As the Fermi level rises through the gap, the defect's charge goes from +1 to 0. (+1/0) is shallow: no deeper state of its electron was found, and a hydrogen-like model with a calculated band mass of 0.47 free-electron masses binds it by roughly 0.065 eV. No negative state was found to be stable in the gap (though the crossing (+1/−1) lies only 0.21 eV inside the conduction band).", "Counting from the valence-band top, the study from r²SCAN's energies, in the same gap, has (+1/0) shallow, about 0.065 eV from the conduction-band bottom by a hydrogen-like model.", "At a charge of +1, it has 4 C at 1.82 Å, where Si had 4 C at 1.89 Å.", "At a charge of −1 the extra electrons spread widely from each of the search's usual starting structures that settled in PBEsol, whose conduction band lies too low. So four distorted starting structures were relaxed again at a k-point where that band lies 0.38 eV higher. None gave a settled structure with those electrons localised in the gap. A DX centre isn't ruled out.", "A shallow level's depth isn't the hybrid's own, since the model takes its mass and permittivity from the study in r²SCAN. HSE06 often makes so wide a gap too narrow, by a few tenths of an eV or, in the widest, by over 2 eV, so levels may lie further from one edge or both than is given, and one just inside the true gap may be missed.", "The remaining notes are on the crystal's structure and ground state.", "Another structure of this formula is level with the crystal within the error of its estimate. The estimate rests on a stored DFT result in VASP's r²SCAN, shifted by a fit to the scale of our DFT code's r²SCAN. Only the shift depends on a structure that a learned potential relaxed."]}, "run_times": {"this_property": ["Our DFT code, r²SCAN single point (20 atoms, 64 k-points): 9 s on 4 vCPUs (AMD EPYC 7R13).", "Our DFT code, HSE06 single point (20 atoms, 64 k-points): 28 s on 16 vCPUs (AMD EPYC).", "Our DFT code, r²SCAN single point with band energies (20 atoms, 144 k-points, bands at 4 k-points): 10 s on 4 vCPUs (Intel Xeon 6975P-C).", "Our DFT code, r²SCAN DFPT Γ-point phonons, permittivity and Born charges with their ground state (20 atoms, 64 k-points, further k-points of its own for the field's response): 5 s on one H100 GPU.", "pydefect, finite-size charge corrections, 14 runs: 3 to 4 s each on 4 vCPUs (AMD EPYC), summing to 55 s.", "Its runs, timed or not, include those on the perfect crystal, and the semilocal search for the defect's structures."]}}